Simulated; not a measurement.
{"formula": "NbCl5", "space_group": "P2_1/c", "property": "Bader charges", "method": {"name": "r²SCAN+rVV10, with Bader's analysis of the density", "program": "our DFT code", "known_error": "In our tests on over 100 crystals, our DFT code's and VASP's mean charges of an element differed by 0.01 e in the median, and by about 0.3 e at most, in perchlorates, where our DFT code's match a calculation with all the electrons."}, "notes": ["Sites are numbered by element in the order of the structure's list, and are given only where an element's atoms differ by 0.05 e or more.", "A Bader charge is not an oxidation state: in a salt it's usually smaller, and in an alloy it also counts how the atoms share the space.", "Our own script averages the atoms' charges, and gives any maximum of the density on a bond between two like atoms of a non-metal or metalloid to those atoms.", "The remaining notes are on the crystal's structure and ground state.", "In a crystal of molecules, the gap in r²SCAN+rVV10 was typically 35 to 45% narrower than by G₀W₀ in our tests."], "values": {"mean_charges_e": {"Nb": 2.42, "Cl": -0.48}, "charges_of_unlike_sites_e": {"Cl1": -0.48, "Cl2": -0.43, "Cl3": -0.59, "Cl4": -0.48, "Cl5": -0.44}, "mean_basin_volumes_Å3": {"Nb": 10.9, "Cl": 29.2}}, "structure": {"cell": {"a": 7.785, "b": 10.108, "c": 11.099, "beta": 134.08}, "sites": [["Nb", "4e", 0.2205, 0.1409, 0.166], ["Cl", "4e", 0.0032, 0.6241, 0.2682], ["Cl", "4e", 0.1798, 0.1368, 0.6331], ["Cl", "4e", 0.1803, 0.6125, 0.6398], ["Cl", "4e", 0.3917, 0.1184, 0.0609], ["Cl", "4e", 0.4252, 0.6229, 0.064]], "relaxed_in": "r²SCAN+rVV10", "starting_structure": "a measured one from the Crystallography Open Database"}, "ground_state": {"method": "r²SCAN+rVV10", "program": "our DFT code", "energy_above_hull_meV_per_atom": 0, "magnetic_order": "none"}, "run_times": {"this_property": ["Our DFT code, r²SCAN+rVV10 single point with Bader charges (24 atoms, 72 k-points): 23 s on 16 vCPUs (AMD EPYC)."]}}